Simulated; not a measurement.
{"formula": "VW4Cr", "space_group": "P4/mmm", "property": "optical response and colour of a metal", "method": {"name": "r²SCAN", "program": "dft", "known_error": "In our tests on 21 metals, its reflectance near 633 nm missed the measured one by 4 percentage points in the median, but by 19 to 28 in copper, TiN and AuAl₂, and in an earlier test by 38 in VN."}, "notes": ["The spectrum is that of independent particles, without local fields or spin–orbit coupling. The free electrons' damping isn't calculated, but taken as 0.1 eV. The transitions between bands are smeared by 0.1 eV, and their lifetimes, which would smooth peaks and dips, are left out.", "A reflectance is a flat surface's at normal incidence, and the colour is that of its mirror reflection in daylight. They and ε are means over polarisations. The film is free-standing and has that mean ε, and the sunlight is AM1.5G. The sphere is far smaller than the wavelength, and a value for a range is a mean over photon energy.", "The lowest plasmon is taken as the first energy at which ε₁ rises through zero with an ε₂ under 2, or under 5 if that zero is sharp.", "The remaining notes are on the crystal's structure and ground state.", "r²SCAN puts the magnetic metals Cr, Fe and Co too low in energy beside many of their compounds, so one that has been made can seem unstable, most of all where that element is among its competing phases."], "structure": {"cell": {"a": 3.089, "c": 9.245}, "sites": [["V", "1a", 0, 0, 0], ["W", "2g", 0, 0, 0.339], ["W", "2h", 0.5, 0.5, 0.1656], ["Cr", "1d", 0.5, 0.5, 0.5]], "relaxed_in": "r²SCAN", "starting_structure": "a calculated one from the Alexandria database"}, "values": {"unscreened_plasma_energy_of_free_electrons_eV": 6.51, "least_unscreened_plasma_energy_over_polarisations_eV": 6.42, "polarisation_of_plasmon_and_onset": "none, as they are those of the mean ε", "lowest_plasmon_eV": null, "interband_onset_eV": null, "reflectance_percent": {"450 nm": 57, "550 nm": 58, "633 nm": 58, "650 nm": 58}, "permittivity_at_633_nm": {"ε1": 2.0, "ε2": 28}, "interband_ε2": {"0.5 eV": 25, "0.75 eV": 28, "1 eV": 38, "1.25 eV": 38, "1.5 eV": 34, "2 eV": 28, "3 eV": 21, "5 eV": 22}, "colour_CIELAB": {"L*": 81, "a*": 0, "b*": 1, "C*": 1}, "sunlight_absorbed_by_an_opaque_piece_percent": 37, "daylight_through_a_10_nm_film_percent": 15, "width_of_hyperbolic_range_eV": 0.0, "absorption_of_a_small_sphere_in_water_um2_per_um3": {"400 to 700 nm": 10, "700 to 1350 nm": 4.0}, "mean_interband_ε2_from_800_to_2500_nm": 33}, "ground_state": {"method": "r²SCAN", "program": "dft", "energy_above_hull_meV_per_atom": 82, "magnetic_order": "none"}, "notes_on_the_results": {"notes": ["The free electrons' plasma energy is 6.51 eV (6.6 across c and 6.4 along c). The mean ε₁ first rises through zero at 1.80 eV, but with an ε₂ of 28 that is too damped to count as a plasmon. The mean ε has no plasmon up to 24 eV.", "Up to 8 eV, the mean ε₂ of the transitions between bands has local peaks of 39 at 1.1 eV and 22 at 5.0 eV. It is already over 1 at 0.3 eV, the lowest energy that is looked at, so no onset is given.", "Between 0.5 and 5 eV, a small sphere of it in water absorbs with its most prominent peak at 3.80 eV, where its cross-section for each volume is 27 μm² per μm³ and ε is −0.12 + 13i for the polarisation that absorbs most. The sphere's plasmon needs ε₁ near −3.5 and a small ε₂.", "From 3.50 eV to 3.80 eV, ε₁ is negative for one polarisation and positive for another, and that is the widest of several such stretches. But to count as hyperbolic it has to be larger in size than ε₂ in both, and no such range is 0.05 eV wide. Within that stretch it comes nearest at 3.78 eV, where ε is −0.48 + 13i across c and 0.62 + 17i along c."]}, "run_times": {"this_property": ["r²SCAN single point with independent-particle optics (6 atoms, 726 k-points, 363-point k-mesh for the optics, 101 bands, k·p interpolation between the k-points): 78 s on 4 vCPUs (AMD EPYC)."]}}